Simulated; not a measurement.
{"property": "hyperfine couplings of a paramagnetic defect, as ESR and ENDOR would see them", "host": "polar orthorhombic HfO₂", "formula": "HfO2", "defect": "Si on a site of Hf next to a vacancy of O", "symbol": "Si_Hf–v_O", "charge": -3, "spin_S": "1/2", "lies_on": "site 1 of O's 2 kinds (3 Hf at a mean 2.10 Å in the crystal)", "method": "Every coupling is calculated by DFT, and not measured, in the plane-wave PAW program VASP 6.6.1 (a patched build), with the tensors as in Szász, Hornos, Marsman and Gali (Phys. Rev. B 88, 075202). Each is under its method's name: the screened hybrid HSE06; DD-PBE0, an unscreened hybrid with a share of 1/ε∞ = 0.212 of exact exchange (with ε∞ from r²SCAN in our DFT code); the meta-GGA r²SCAN; or the GGA PBEsol. With less exact exchange a trapped carrier tends to spread further. The cell has 144 sites, on r²SCAN's lattice from our DFT code, with the Γ point alone, a cutoff of 400 eV and the PAW files Hf_sv, O and Si_GW. The starting structure and the spin came from an earlier search over sites, shapes and spins, in r²SCAN and HSE06 in our DFT code. HSE06 relaxed it at that spin, aiming at forces under 0.05 eV/Å. Each method was then made self-consistent at that one structure and spin, from HSE06's orbitals. The contact term includes VASP's perturbative term for the core's polarisation at O, which VASP finds with a GGA's potential in every method. It leaves out the frozen core's polarisation at Hf and Si. No quadrupole coupling is given for Hf, as the field gradient there depends too much on the PAW file or on spin–orbit coupling. The calculation is scalar-relativistic, with no spin–orbit coupling, and so has no g shift and no orbital term. It has no vibrations either. Nuclear spins, moments and abundances are from EasySpin's table, after Stone (IAEA INDC(NDS)-0658 and 0650).", "lab_check": "Couplings of a host's own d metal, or of a guest like it, with spin in its d shell are hardly checked, and may be as poor as those of other transition metals. For transition-metal guests' own nuclei, the method missed its check against 28 measured couplings: HSE06's median error in a coupling's size was 39%, with 8 within 30%. DD-PBE0's was 39%, r²SCAN's 51% and PBEsol's 48%. Even the 16 d³ and d⁵ ions of V to Fe, which have little orbital moment, were all too small in size in HSE06, by 30 to 57%. The 5 d⁷ and d⁸ ions of Co, Ni and Cu, whose orbital term is left out, were all too large, by 15 to 216%. For nuclei other than transition-metal guests' own, the method passed its check against 73 measured couplings of 45 centres: HSE06's median error in a coupling's size was 7%, with 65 within 30%. DD-PBE0's was 7%, r²SCAN's 10% and PBEsol's 19%. HSE06's median error in 16 measured quadrupole couplings' sizes was 8%, and 58 of 71 centres had the point group of their source's model. Signs weren't checked, and many of the measured values were read from abstracts or from others' tables. Another 8 measured centres have no finished calculation.", "known_error": "In tests in HSE06 on a few centres, the largest coupling of the atom with the most spin changed by up to 7% in a cell twice as large (5 centres, in SiC, AlN, Si₃N₄ and HfO₂), by up to 3% with a higher cutoff and finer grids (9 centres), and by under 1% when relaxed further (10). In the first two of those tests, weaker couplings changed by up to 11% and 6%. All of those were at the Γ point. For five more centres in smaller cells of InGaZnO₄, In₂O₃ and ZnO, three of them at a mean-value point, the higher cutoff and finer grids changed none by over 4%. In narrower gaps the spin reaches further, and the errors are larger: for Se⁺ in Si, in PBEsol, 512 sites on a mesh changed the nearest Si's coupling by about 20%, and a weaker one by over a factor of two. Each PAW file was tested on a few small radicals or free ions, against all-electron X2C in PySCF in the same functional, with the coupling's operator by our own code. Each isotope below has VASP's error in a for the worst test with s-like spin, and for the worst with pure p or d spin, whose a comes from polarisation alone, where there was such a test. Those errors are percentages of the all-electron HSE06 value, and a positive one lies on the side away from zero. With p or d spin, much of r²SCAN's and PBEsol's difference from HSE06 in a is this error in the core's treatment, so b and the atoms' spins compare the functionals more fairly. The field gradients weren't tested in that way. Quadrupole couplings of B, Zn, Ga, Ge and In may be somewhat off. Searching 61 defects again, with three times the random moves, found a lower state at 7 of their 183 stable charges (4%).", "definitions": "Couplings are for H = S·A·I, with the state's whole spin S, and include the sign of the isotope's magnetic moment. The isotropic part a is the contact term. The axial part b is half of the dipolar principal value of largest size, so an axial tensor has a + 2b along its axis and a − b across it. At g = 2, 28.0 MHz splits a line by 1 mT. Vzz is the electric field gradient's principal value of largest size, and η is |Vxx − Vyy|/|Vzz|. In the methods other than HSE06, b and Vzz are from the principal values whose axes lie nearest to HSE06's. An atom's spin is the net spin, in electrons, of all the space that is nearer to it than to any other atom, so a vacancy's is shared among its neighbours. The parts by angular momentum are those within its PAW sphere, which misses much of a diffuse orbital and can take in some of a neighbour's. Places are in Å from the defect's middle. They and the axes are in the Cartesian frame of the primitive cell below. A small v is a vacancy.", "notes": ["Spin lies in the d shell of Hf. Except in high-spin d⁵ and octahedral d³, the missing orbital term can change its couplings by up to a factor of three, or even their sign.", "In the search for starts this host's cell held electrons even around isovalent Zr, so a weakly held electron may be partly the host's own."], "structure_in_HSE06": {"in_words": "One Si lies between the sites, with 2 O at 1.76 to 1.79 Å and 2 Hf at 2.59 to 2.83 Å. A 3-fold site of O is empty, 1.27 Å from the Si. A 7-fold site of Hf is empty, 1.20 Å from the Si. The two empty sites are 2.03 Å apart.", "atoms_as_element_x_y_z_spin": ["Si 0.25 0.23 0.33 0.27", "O 1.84 0.16 -0.43 0.01", "O 0.84 0.01 2.00 0.03", "Hf -1.98 1.55 0.29 0.22", "Hf -0.03 1.74 -2.41 0.24", "O -1.24 -2.00 1.53 0.02", "O 1.52 -2.49 -1.19 0.00", "O 1.60 -2.45 1.54 0.00", "O -1.22 3.04 -1.08 0.06", "O -1.43 -2.15 -1.21 0.00", "O -3.15 0.02 -0.50 0.01", "O -1.77 0.74 -3.07 0.02", "Hf -0.05 1.77 2.67 -0.01", "O 1.38 2.71 -1.11 0.02", "O -1.85 0.79 2.24 0.04"]}, "spin_on_all_atoms_by_element": {"HSE06": {"Hf": 0.48, "O": 0.25, "Si": 0.27}, "DD-PBE0": {"Hf": 0.48, "O": 0.26, "Si": 0.27}, "r²SCAN": {"Hf": 0.48, "O": 0.25, "Si": 0.27}, "PBEsol": {"Hf": 0.48, "O": 0.27, "Si": 0.25}}, "isotopes": {"²⁹Si": {"I": "1/2", "γ/2π_MHz/T": -8.465, "natural_abundance_percent": 4.6832, "tests_on_radicals": {"with s-like spin": {"all_electron_a_in_HSE06_MHz": -416, "VASP's_error_percent": {"HSE06": 1, "r²SCAN": -5, "PBEsol": 2}}, "with pure p spin": {"all_electron_a_in_HSE06_MHz": -145, "VASP's_error_percent": {"HSE06": 3, "r²SCAN": -15, "PBEsol": 8}}, "VASP's_error_in_b_in_HSE06_percent": -1}}, "¹⁷⁷Hf": {"I": "7/2", "γ/2π_MHz/T": 1.728, "Q_barn": 3.37, "natural_abundance_percent": 18.6, "tests_on_radicals": {"with pure d spin": "none", "with s-like spin": {"all_electron_a_in_HSE06_MHz": 511, "VASP's_error_percent": {"HSE06": 10, "r²SCAN": 10, "PBEsol": 12}}, "VASP's_error_in_b_in_HSE06_percent": -7}}, "¹⁷O": {"I": "5/2", "γ/2π_MHz/T": -5.774, "Q_barn": -0.0256, "natural_abundance_percent": 0.038, "tests_on_radicals": {"with s-like spin": {"all_electron_a_in_HSE06_MHz": -275, "VASP's_error_percent": {"HSE06": 3, "r²SCAN": 15, "PBEsol": 6}}, "with pure p spin": {"all_electron_a_in_HSE06_MHz": -58.8, "VASP's_error_percent": {"HSE06": 5, "r²SCAN": 69, "PBEsol": 19}}, "VASP's_error_in_b_in_HSE06_percent": 2}}}, "about_the_shells": "No symmetry was imposed on the runs. The approximate point group has those of the crystal's operations that keep the nearby atoms within 0.07 Å (0.2 Å in a flexible network, if its bonds match), and the main spins and their couplings within 15%, in HSE06 or on a mesh if one was run. Spins and tensors are averaged over it, since the supercell and its k-point often have less symmetry than the defect. Where they split like nuclei by more than that, the group found is too low. A shell is the nuclei of one element that lie about as far from the defect's middle and whose principal values match within about 5% of the largest, by symmetry or by chance. Its values are their mean, and its place, neighbours and axis are those of one of them. Only the defect's own atoms, those with the most spin and the most strongly coupled are given, and none that lies nearly as close to the defect's image in the next cell. The values are for one frozen structure, whose spin can be gathered on fewer atoms than ESR finds. A real centre that hops or tunnels between like distortions shows their average, and one on another of the host's sites may differ.", "approximate_point_group": "C1", "shells": [{"nucleus": "²⁹Si", "count": 1, "role": "the defect's own and the one with the most spin in HSE06", "place_Å": "0.25 0.23 0.33", "neighbours": "2 O at 1.76 to 1.79 Å and 2 Hf at 2.59 to 2.83 Å", "spin_on_each_atom": {"HSE06": 0.268, "DD-PBE0": 0.267, "r²SCAN": 0.27, "PBEsol": 0.249}, "spin_in_its_sphere_in_HSE06": {"s": 0.024, "p": 0.072, "d": 0.011}, "isotropic_a_MHz": {"HSE06": -211, "DD-PBE0": -210, "r²SCAN": -225, "PBEsol": -199}, "axial_b_MHz": {"HSE06": -25.8, "DD-PBE0": -25.6, "r²SCAN": -26.9, "PBEsol": -22.5}, "principal_values_in_HSE06_MHz": [-263, -193, -178], "axis_of_b_in_HSE06": "0.56 0.77 -0.30"}, {"nucleus": "¹⁷⁷Hf", "count": 1, "place_Å": "-0.03 1.74 -2.41", "from_the_nearest_atom_with_the_most_spin_Å": 3.14, "neighbours": "6 O at 2.03 to 2.23 Å", "spin_on_each_atom": {"HSE06": 0.236, "DD-PBE0": 0.233, "r²SCAN": 0.238, "PBEsol": 0.21}, "spin_in_its_sphere_in_HSE06": {"s": 0.006, "p": 0.006, "d": 0.145}, "isotropic_a_MHz": {"HSE06": 195, "DD-PBE0": 193, "r²SCAN": 197, "PBEsol": 175}, "axial_b_MHz": {"HSE06": 10.1, "DD-PBE0": 10.2, "r²SCAN": 9.37, "PBEsol": 9.71}, "principal_values_in_HSE06_MHz": [215, 186, 183], "axis_of_b_in_HSE06": "-0.14 -0.70 0.70"}, {"nucleus": "¹⁷⁷Hf", "count": 1, "place_Å": "-1.98 1.55 0.29", "from_the_nearest_atom_with_the_most_spin_Å": 2.59, "neighbours": "6 O at 2.08 to 2.76 Å and 1 Si at 2.59 Å", "spin_on_each_atom": {"HSE06": 0.216, "DD-PBE0": 0.215, "r²SCAN": 0.205, "PBEsol": 0.214}, "spin_in_its_sphere_in_HSE06": {"s": 0.001, "p": 0.002, "d": 0.163}, "isotropic_a_MHz": {"HSE06": -35.0, "DD-PBE0": -33.0, "r²SCAN": -41.8, "PBEsol": -21.6}, "axial_b_MHz": {"HSE06": -5.26, "DD-PBE0": -5.39, "r²SCAN": -4.39, "PBEsol": -5.51}, "principal_values_in_HSE06_MHz": [-45.6, -32.8, -26.8], "axis_of_b_in_HSE06": "0.74 0.55 0.38"}, {"nucleus": "¹⁷O", "count": 1, "place_Å": "0.84 0.01 2.00", "from_the_nearest_atom_with_the_most_spin_Å": 1.79, "neighbours": "1 Si at 1.79 Å and 2 Hf at 2.08 to 2.11 Å", "spin_on_each_atom": {"HSE06": 0.025, "DD-PBE0": 0.025, "r²SCAN": 0.026, "PBEsol": 0.025}, "spin_in_its_sphere_in_HSE06": {"s": 0.003, "p": 0.015}, "isotropic_a_MHz": {"HSE06": -26.0, "DD-PBE0": -25.8, "r²SCAN": -28.4, "PBEsol": -22.8}, "core's_part_of_a_in_HSE06_MHz": 2.33, "axial_b_MHz": {"HSE06": -3.51, "DD-PBE0": -3.51, "r²SCAN": -3.63, "PBEsol": -3.21}, "principal_values_in_HSE06_MHz": [-33.0, -22.7, -22.3], "axis_of_b_in_HSE06": "0.63 0.25 0.73", "quadrupole_coupling_eQVzz/h_MHz": {"HSE06": -3.18, "DD-PBE0": -3.16, "r²SCAN": -3.16, "PBEsol": -3.0}, "η_in_HSE06": 0.66}, {"nucleus": "¹⁷O", "count": 1, "place_Å": "-1.22 3.04 -1.08", "from_the_nearest_atom_with_the_most_spin_Å": 3.47, "neighbours": "4 Hf at 2.14 to 2.23 Å", "spin_on_each_atom": {"HSE06": 0.062, "DD-PBE0": 0.062, "r²SCAN": 0.061, "PBEsol": 0.06}, "spin_in_its_sphere_in_HSE06": {"s": 0.002, "p": 0.019}, "isotropic_a_MHz": {"HSE06": -14.1, "DD-PBE0": -13.9, "r²SCAN": -18.0, "PBEsol": -11.3}, "core's_part_of_a_in_HSE06_MHz": 3.26, "axial_b_MHz": {"HSE06": -5.22, "DD-PBE0": -5.23, "r²SCAN": -5.3, "PBEsol": -5.06}, "principal_values_in_HSE06_MHz": [-24.5, -9.03, -8.72], "axis_of_b_in_HSE06": "-0.45 0.88 -0.15", "quadrupole_coupling_eQVzz/h_MHz": {"HSE06": 1.26, "DD-PBE0": 1.25, "r²SCAN": 1.26, "PBEsol": 1.21}, "η_in_HSE06": 0.41}, {"nucleus": "¹⁷⁷Hf", "count": 1, "place_Å": "-2.66 4.05 -2.31", "from_the_nearest_atom_with_the_most_spin_Å": 5.48, "neighbours": "7 O at 2.06 to 2.26 Å", "spin_on_each_atom": {"HSE06": 0.007, "DD-PBE0": 0.007, "r²SCAN": 0.008, "PBEsol": 0.01}, "spin_in_its_sphere_in_HSE06": {"s": 0.001, "d": 0.006}, "isotropic_a_MHz": {"HSE06": 20.2, "DD-PBE0": 20.6, "r²SCAN": 19.9, "PBEsol": 24.0}, "axial_b_MHz": {"HSE06": 0.68, "DD-PBE0": 0.69, "r²SCAN": 0.64, "PBEsol": 0.72}, "principal_values_in_HSE06_MHz": [21.6, 19.9, 19.2], "axis_of_b_in_HSE06": "0.95 -0.16 0.27"}, {"nucleus": "¹⁷O", "count": 1, "place_Å": "-1.24 -2.00 1.53", "from_the_nearest_atom_with_the_most_spin_Å": 2.93, "neighbours": "3 Hf at 2.06 to 2.11 Å", "spin_on_each_atom": {"HSE06": 0.022, "DD-PBE0": 0.022, "r²SCAN": 0.022, "PBEsol": 0.021}, "spin_in_its_sphere_in_HSE06": {"s": 0.002, "p": 0.006}, "isotropic_a_MHz": {"HSE06": -15.9, "DD-PBE0": -15.8, "r²SCAN": -18.0, "PBEsol": -14.1}, "core's_part_of_a_in_HSE06_MHz": 0.71, "axial_b_MHz": {"HSE06": -1.4, "DD-PBE0": -1.41, "r²SCAN": -1.52, "PBEsol": -1.3}, "principal_values_in_HSE06_MHz": [-18.7, -14.6, -14.4], "axis_of_b_in_HSE06": "0.26 0.76 -0.60", "quadrupole_coupling_eQVzz/h_MHz": {"HSE06": 1.8, "DD-PBE0": 1.76, "r²SCAN": 1.71, "PBEsol": 1.48}, "η_in_HSE06": 0.96}, {"nucleus": "¹⁷O", "count": 1, "place_Å": "-1.85 0.79 2.24", "from_the_nearest_atom_with_the_most_spin_Å": 2.89, "neighbours": "3 Hf at 2.04 to 2.10 Å", "spin_on_each_atom": {"HSE06": 0.037, "DD-PBE0": 0.037, "r²SCAN": 0.037, "PBEsol": 0.037}, "spin_in_its_sphere_in_HSE06": {"s": 0.001, "p": 0.014}, "isotropic_a_MHz": {"HSE06": -7.05, "DD-PBE0": -6.96, "r²SCAN": -9.75, "PBEsol": -5.85}, "core's_part_of_a_in_HSE06_MHz": 2.49, "axial_b_MHz": {"HSE06": -3.85, "DD-PBE0": -3.84, "r²SCAN": -3.78, "PBEsol": -3.46}, "principal_values_in_HSE06_MHz": [-14.8, -3.37, -3.03], "axis_of_b_in_HSE06": "0.63 -0.53 -0.57", "quadrupole_coupling_eQVzz/h_MHz": {"HSE06": 1.94, "DD-PBE0": 1.9, "r²SCAN": 1.79, "PBEsol": 1.65}, "η_in_HSE06": 0.39}], "agreement_between_methods": {"about": "Each is against HSE06. The overlap is 1 − Σ|s − s′|/Σ(|s| + |s′|) over all atoms, and is 1 where their spins are the same. The counts and the mean are over the shells above that have a principal value of 5 MHz or more in HSE06, and the mean is of the changes' sizes, in the principal value whose axis lies nearest to that of HSE06's largest. DD-PBE0 has nearly HSE06's share of exact exchange in this host, so their agreement is little test.", "DD-PBE0": {"overlap_of_the_atoms'_spins": 1.0, "shells_with_the_same_sign_of_a": "8 of 8", "same_strongest_shell": true, "mean_change_in_the_largest_principal_value_percent": 1}, "r²SCAN": {"overlap_of_the_atoms'_spins": 0.98, "shells_with_the_same_sign_of_a": "8 of 8", "same_strongest_shell": true, "mean_change_in_the_largest_principal_value_percent": 9}, "PBEsol": {"overlap_of_the_atoms'_spins": 0.95, "shells_with_the_same_sign_of_a": "8 of 8", "same_strongest_shell": true, "mean_change_in_the_largest_principal_value_percent": 14}}, "host_crystal": {"space_group": "Pca2_1", "primitive_cell_Å": ["0.0000 5.0301 0.0000", "0.0000 0.0000 5.0588", "5.2461 0.0000 0.0000"], "supercell_matrix": [[-2, 1, -1], [1, -2, -1], [-1, -2, 1]], "nearest_image_Å": 12.4}, "run_times": ["a rough start in PBEsol or PBEsol+U, an HSE06 relaxation, and the couplings in HSE06 and then in the three other methods, in VASP (143 atoms): 6,710 s on 16 vCPUs (AMD EPYC)."]}